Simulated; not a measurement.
{"formula": "DyVO4", "space_group": "I4_1/amd", "property": "the gap in a hybrid whose share of exact exchange follows the crystal's screening", "method": {"name": "a dielectric-dependent hybrid, starting from the crystal as relaxed in r²SCAN", "program": "dft", "run_in": "DD-r²SCANH", "in_general": "DD-r²SCANH is r²SCAN with a share 1/ε∞ of exact exchange at every range. Elements beyond Ni bring spin–orbit coupling, except beside some lanthanides. Zero-point motion, narrowing wide gaps by up to 1 eV, is omitted. Allowing for both, over 39 solids (Riemelmoser et al., 2026, Nat. Commun. 17, 8323) its mean error was 0.1 eV for gaps under 4.5 eV and 0.4 above. HSE06 rivals it only below 2 eV. The DFT code gives the permittivity and the levels, and our own scripts find the band edges among them.", "caveats": ["This hybrid has no fitted number, but its authors chose r²SCAN as its base by agreement with measured band gaps, and this crystal may have been among those compared.", "Our PAW files hold the 4f electrons of Dy in the core, as those of a trivalent ion, so its 4f moments and levels are left out unless a method treats that shell by name."]}, "notes": ["The DFT code calculated the crystal as relaxed in r²SCAN, with no atom moved, in the dielectric-dependent hybrid DD-r²SCANH, which here is r²SCAN with 25.0% exact exchange at every range.", "The 4f electrons of Dy are held in the core, so this is the gap between the other bands, and any 4f level inside it is missed. The hybrid's stated error wasn't measured on such crystals.", "The DFT code can't include spin–orbit coupling with that core."], "structure": {"origin_choice": 2, "cell": {"a": 7.121, "c": 6.269}, "sites": [["Dy", "4a", 0, 0.75, 0.125], ["V", "4b", 0, 0.25, 0.375], ["O", "16h", 0, 0.066, 0.2007]], "relaxed_in": "r²SCAN", "starting_structure": "a measured one from the Crystallography Open Database"}, "values": {"band_gap_by_DD-r²SCANH_in_eV": 5.54, "excess_of_the_least_direct_gap_over_the_band_gap_by_DD-r²SCANH_in_eV": 0, "electronic_permittivity_by_r²SCAN": 3.99}, "notes_on_the_results": {"notes": ["That share is the inverse of the electronic permittivity, which by perturbation theory in r²SCAN is 3.99, the mean of the principal values 3.73, 3.73 and 4.51.", "Band gap in DD-r²SCANH, without spin–orbit coupling: 5.54 eV, direct, at Γ."]}, "run_times": {"this_calculation": ["r²SCAN DFPT permittivity and Born charges with their ground state (12 atoms, 4×4×4 k-mesh): 60 s on 4 vCPUs (Intel Xeon).", "r²SCAN0 single point with band energies (12 atoms, 32 k-points, bands at 1 k-point): 53 s on 16 vCPUs (AMD EPYC).", "Together these used 18 vCPU-minutes."]}}